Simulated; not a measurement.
{"formula": "PuMoB4", "space_group": "Pbam", "property": "plasma frequency and Fermi velocity", "method": {"name": "r²SCAN", "program": "The DFT code and BoltzTraP2 26.3.1", "known_error": "In our tests on 28 metals, its plasma frequencies missed the measured ones by 13% in the median and were mostly too high, most of all in the magnets Fe and FeSn, at 1.7 and 2.6 times the measured."}, "notes": ["BoltzTraP2 interpolated the bands from 378 irreducible k-points. The sums over the Fermi surface are at 300 K, without spin–orbit coupling. The plasma frequency is Drude's, unscreened. All electrons are taken to have one mean free path λ, which isn't calculated. Correlations that make electrons heavier are left out.", "In reality an actinide's 5f bands are much changed by spin–orbit coupling and by correlation, which are left out, so these figures are only a rough guide wherever those bands reach the Fermi level.", "These are the figures of the magnetic order that is given, and can change much with that order.", "The remaining notes are on the crystal's structure and ground state.", "A partly filled 5f shell has several states in r²SCAN, and a calculation can end in one that is up to 0.1 eV per atom above the lowest, with another gap and another ranking of the magnetic orders. In our tests, r²SCAN's volumes for metals with moments on plutonium ran from 6% too small to 10% too large.", "The ground state's moments on plutonium are the spins alone, without the orbital moments that spin–orbit coupling brings. The real moments on plutonium, and their order, may be quite different, and in many such metals they vanish.", "DFT can miss strong correlation in the 5f bands of plutonium, so the real states at the Fermi level may be quite different.", "r²SCAN can give a metal moments that are too large, or that the real one lacks, and can choose the wrong order."], "values": {"plasma_frequency_eV": 1.1, "rms_fermi_velocity_1e5_m_per_s": 1.04, "resistivity_times_mean_free_path_1e-16_ohm_m2": 49.0, "lowest_plasma_frequency_eV": 0.4, "highest_plasma_frequency_eV": 1.53, "resistivity_times_mean_free_path_along_best_axis_1e-16_ohm_m2": 27.1, "resistivity_times_mean_free_path_along_worst_axis_1e-16_ohm_m2": 352}, "structure": {"cell": {"a": 6.042, "b": 11.661, "c": 3.646}, "sites": [["Pu", "4g", 0.1223, 0.1509, 0], ["Mo", "4g", 0.1311, 0.4158, 0], ["B", "4h", 0.025, 0.6924, 0.5], ["B", "4h", 0.114, 0.5474, 0.5], ["B", "4h", 0.1343, 0.9687, 0.5], ["B", "4h", 0.2137, 0.814, 0.5]], "relaxed_in": "r²SCAN", "starting_structure": "a calculated one from the Materials Project"}, "ground_state": {"method": "r²SCAN", "program": "dft", "energy_above_hull_meV_per_atom": 4, "magnetic_order": "antiferromagnetic"}, "notes_on_the_results": {"notes": ["The plasma frequency is 1.53 eV along c, 1.05 along a and 0.40 along b, with a root mean square of 1.10. On their own k-mesh, these sums have 0.45 states per eV and atom at the Fermi level.", "The resistivity times λ is 27.1 × 10⁻¹⁶ Ω m² along c, 46.6 along a and 352 along b, with a harmonic mean of 49.0."]}, "run_times": {"this_property": ["r²SCAN single point with band energies, 5 runs (24 atoms, 360 k-points, spin-polarised): from 7.5 min (bands at 64 k-points) to 11 min (bands at 378 k-points) on 16 vCPUs (AMD EPYC), summing to 44 min.", "BoltzTraP2, band interpolation and Boltzmann transport, 3 runs (24 atoms, 14 bands): from 4 s (64 irreducible k-points) to 5 s (378 irreducible k-points) on 4 vCPUs (AMD EPYC), summing to 14 s.", "Together these used 12 vCPU-hours."]}}